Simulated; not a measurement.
{"formula": "Bi3InSe6", "space_group": "R3m", "property": "Seebeck coefficient against doping and temperature", "of": {"carriers": "electrons"}, "method": {"name": "Boltzmann equation at a constant relaxation time, on HSE06's bands with spin–orbit coupling, as our own script fitted them to its levels and r²SCAN's", "program": "The DFT code and BoltzTraP2 26.3.1", "known_error": "In our tests on 16 doped crystals with gaps under 1 eV in r²SCAN, it missed 66 measured coefficients by 20 μV/K in the median, and nine in ten by under 70. Our checks add no k-points between the lines that a note describes, so a value can occasionally be off by several times what they show, above all where many bands cross near an edge, as in a supercell."}, "notes": ["The undoped values hang on the gap, and the coefficient above all on the assumption that electrons and holes have the same relaxation time. At 300 K they hold only for a perfect crystal, since a real one's defects can outnumber so few carriers.", "Each mass is that of one parabolic band with as many electrons and the same conductivity or Seebeck coefficient. Those are of the electrons alone, and count the undoped crystal's own among them.", "While one sign of carrier conducts, the coefficient depends on how the relaxation time changes with energy, and not on its length. The second set of values has scattering in proportion to the density of states, which in doped crystals missed measurements by more, nearly always falling short, and sometimes had the wrong sign.", "Doping only moves the Fermi level in the static crystal's bands, which is crude at 10²¹ per cm³. Phonon drag and polarons are left out, and whether the crystal can be so doped or so heated isn't calculated.", "The remaining notes are on the crystal's structure and ground state.", "The ground state's two gaps alone don't show whether spin–orbit coupling has inverted the bands.", "Without spin–orbit coupling, the gap in r²SCAN+rVV10 of a compound of Pb, Bi or Po can be far wider than the real one, as it is in PbTe and Bi₂Te₃.", "With spin–orbit coupling a gap in r²SCAN+rVV10 is usually too narrow, unless the bands are inverted, so it needn't be nearer the real one than the gap without."], "caution": "Some of these results are doubtful; see the notes after them.", "structure": {"cell": {"a": 4.096, "c": 58.049}, "sites": [["Bi", "3a", 0, 0, 0], ["Bi", "3a", 0, 0, 0.1028], ["Bi", "3a", 0, 0, 0.5035], ["In", "3a", 0, 0, 0.6023], ["Se", "3a", 0, 0, 0.1972], ["Se", "3a", 0, 0, 0.2994], ["Se", "3a", 0, 0, 0.4089], ["Se", "3a", 0, 0, 0.6936], ["Se", "3a", 0, 0, 0.803], ["Se", "3a", 0, 0, 0.9136]], "relaxed_in": "r²SCAN+rVV10", "starting_structure": "a calculated one from the Materials Project"}, "values": {"net_doping_per_cm3": [1e+18, 1e+19, 1e+20, 1e+21], "seebeck_coefficient_microvolt_per_K": {"300 K": [-285, -122, -23, null], "600 K": [-262, -192, -53, null], "900 K": [-141, -203, -90, null]}, "seebeck_coefficient_with_scattering_by_density_of_states_microvolt_per_K": {"300 K": [-227, -66, -6, null], "600 K": [-256, -138, -12, null], "900 K": [-192, -167, -26, null]}, "seebeck_coefficient_by_axis_microvolt_per_K": {"a": {"300 K": [-292, -129, -23, null], "600 K": [-285, -198, -53, null], "900 K": [-166, -212, -89, null]}, "c": {"300 K": [null, -43, null, null], "600 K": [-34, -83, null, null], "900 K": [150, -12, -164, null]}}, "conductivity_over_relaxation_time_1e18_per_ohm_m_s": {"300 K": [0.14, 1.3, 8.2, null], "600 K": [0.18, 1.1, 7.9, null], "900 K": [0.59, 1.2, 7.3, null]}, "conductivity_over_relaxation_time_by_axis_1e18_per_ohm_m_s": {"a": {"300 K": [0.18, 1.8, 12, null], "600 K": [0.25, 1.6, 12, null], "900 K": [0.81, 1.7, 11, null]}, "c": {"300 K": [null, 0.29, null, null], "600 K": [0.049, 0.17, null, null], "900 K": [0.14, 0.15, 0.26, null]}}, "undoped_seebeck_coefficient_microvolt_per_K": {"300 K": -174, "600 K": -132, "900 K": -116}, "undoped_seebeck_coefficient_with_scattering_by_density_of_states_microvolt_per_K": {"300 K": -342, "600 K": -224, "900 K": -189}, "undoped_seebeck_coefficient_by_axis_microvolt_per_K": {"a": {"300 K": -258, "600 K": -174, "900 K": -143}, "c": {"300 K": null, "600 K": 154, "900 K": 175}}, "undoped_conductivity_over_relaxation_time_1e18_per_ohm_m_s": {"300 K": 0.0027, "600 K": 0.12, "900 K": 0.55}, "undoped_conductivity_over_relaxation_time_by_axis_1e18_per_ohm_m_s": {"a": {"300 K": 0.0032, "600 K": 0.16, "900 K": 0.76}, "c": {"300 K": 0.0017, "600 K": 0.047, "900 K": 0.14}}, "undoped_carriers_of_each_sign_per_cm3": {"300 K": 1.3e+16, "600 K": 6.8e+17, "900 K": 3.9e+18}, "fermi_level_above_the_conduction_band_bottom_eV": {"300 K": [-0.02, 0.07, 0.31, null], "600 K": [-0.09, 0.04, 0.3, null], "900 K": [-0.09, 0.0, 0.28, null]}, "conductivity_mass_in_electron_masses": {"300 K": [0.2, 0.22, 0.34, null], "600 K": [0.23, 0.25, 0.36, null], "900 K": [0.27, 0.28, 0.38, null]}, "seebeck_mass_in_electron_masses": {"300 K": [0.19, 0.21, 0.16, null], "600 K": [0.21, 0.21, 0.19, null], "900 K": [0.21, 0.21, 0.23, null]}, "highest_power_factor_over_relaxation_time_1e10_W_per_m_K2_s": {"300 K": 1.9, "600 K": 4.5, "900 K": 10}, "doping_at_that_power_factor_per_cm3": {"300 K": 1e+19, "600 K": 2e+19, "900 K": 3e+20}, "seebeck_coefficient_at_that_power_factor_microvolt_per_K": {"300 K": -118, "600 K": -154, "900 K": -80}, "with_a_coefficient_of_at_least_100_microvolt_per_K": {"highest_power_factor_over_relaxation_time_1e10_W_per_m_K2_s": {"900 K": 6.8}, "doping_at_that_power_factor_per_cm3": {"900 K": 3e+19}, "seebeck_coefficient_at_that_power_factor_microvolt_per_K": {"900 K": -147}}, "gap_of_these_bands_eV": 0.29}, "ground_state": {"method": "r²SCAN+rVV10", "program": "dft", "energy_above_hull_meV_per_atom": 4, "magnetic_order": "none"}, "notes_on_the_results": {"notes": ["The bands are r²SCAN's, corrected by a fit to HSE06's own levels at 34 k-points. Near the edges the fit misses a point that is left out of it by about 2 meV, on average.", "The bands have a gap of 0.29 eV, against a gap of 0.20 eV in r²SCAN with spin–orbit coupling. HSE06 was made self-consistent on a thin k-mesh, which can widen a narrow gap by about 0.05 eV.", "The sums count the calculated bands' states within 1.2 eV of the band edges, with BoltzTraP2's limit on the Fermi function's argument (fd._FD_XMAX) set to 60. For the second set, our script finds the mean squared velocity at each energy in bins of 0.005 meV, on up to eight randomly shifted k-meshes.", "BoltzTraP2 interpolated the bands from 780 k-points that symmetry leaves distinct, and misses further points near the edges by about 1 meV. The crystal's lattice planes lie up to 19.3 Å apart, so each k-point near a band edge was put on a line of 16 across the zone, at right angles to those planes. As a check, the sums were repeated with lines of half as many, and with a Fourier series that is smoother from one line to the next, and on a coarser mesh of the interpolated bands, each time with other random shifts. That changes the given tables of Seebeck coefficients and conductivities by 5% or less, with a coefficient's size taken as at least 86 μV/K and at most 500. Any that it changes by over 5%, or doesn't give, is null, as is an axis's coefficient wherever its conductivity is. So is any mass or power factor that rests on one, or itself changes by over 10%, or whose best doping isn't settled. The values along an axis are null wherever it conducts under 2% as well as the best, since the fit's errors of a few meV can exceed the bands' own dispersion along it.", "The undoped crystal's own electrons and holes change the coefficient by 10 μV/K or more up to 10¹⁸ per cm³ at 600 K and up to 10¹⁹ at 900 K, and the second set's often at heavier doping and lower temperature too. Those values hang on the gap, and on giving electrons and holes the same relaxation time.", "A Seebeck coefficient is also null where the Fermi level would lie over 0.5 eV beyond the gap, which wasn't calculated.", "The values without an axis are for grains of all orientations side by side. It can conduct under 5% as well along c as it does at best, so the coefficient there is of little use, and a few carriers of the other sign can set it.", "The highest power factor is sought among the dopings of 10¹⁷ to 10²¹ per cm³ that give the coefficient the carriers' own sign, and leave the Fermi level within 0.5 eV of the gap. At 900 K it is still rising at one of those limits. At 900 K its coefficient is under 100 μV/K in size, so the carriers' own conduction of heat would leave a poor thermoelectric."]}, "run_times": {"this_property": ["r²SCAN single point, 2 runs (10 atoms): 11 s (49 k-points) and 14 s (169 k-points) on 4 vCPUs (Intel Xeon).", "r²SCAN single point with band energies, 2 runs (10 atoms, 49 k-points): 11 s (bands at 3 k-points) and 18 s (bands at 28 k-points) on 4 vCPUs (AMD EPYC).", "r²SCAN+SOC single point with band energies, 13 runs (10 atoms, 49 k-points): from 15 s (bands at 4 k-points) to 4.4 min (bands at 85 k-points) on 16 vCPUs, summing to 24 min.", "Gaussian-process model of a hybrid's correction to the bands, 3 runs: 1 s each on 4 vCPUs (AMD EPYC), summing to 3 s.", "HSE06+SOC single point with band energies, 3 runs (10 atoms, 16 k-points, light settings): from 6.2 min (bands at 12 k-points) to 6.8 min (bands at 9 k-points) on 16 vCPUs (AMD EPYC), summing to 19 min.", "BoltzTraP2, band interpolation and Boltzmann transport, 4 runs (10 atoms, 14 bands): from 35 s (396 irreducible k-points) to 73 s (780 irreducible k-points) on 4 vCPUs (AMD EPYC), summing to 3.4 min.", "Together these used 12 vCPU-hours."]}}